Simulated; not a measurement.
{"reaction": "SiH3(tBu) → SiH3 + tBu", "what": "Loss of tBu from (tert-butyl)silane as a radical, in the gas", "ligands": {"tBu": "tert-butyl"}, "about": "Each species is calculated as one uncharged molecule in vacuum, in its lowest form found, whatever its form in a real solid, liquid or vapour. Molecules are chosen to fill series, and some have never been made.", "series": ["Loss of tBu from MH3(tBu) as a radical, in the gas", "Loss of X from SiH3X as a radical, in the gas", "Loss of tBu from Si(tBu)Z3 as a radical, in the gas"], "method": {"program": "The DFT code, in Gaussian basis sets, with all electrons and scalar relativity (X2C).", "structures": "Shapes, conformers and spins were searched with the learned potential OrbMol-v2. The lowest few of each spin were then relaxed in PBE0-D3(BJ), which also gave the harmonic vibrations. That used x2c-TZVPPall on C and H, and the energies' basis on other atoms.", "energies": "Single points on those structures, each with a search for lower electronic states, in x2c-TZVPPall (quadruple zeta from K on) with added diffuse functions, and with no counterpoise correction. Open shells are unrestricted, and so is a singlet where that lowers it. Each species has the spin that is lowest in ωB97M-V, which is the main method. ωB97M(2) is a double hybrid.", "CCSD(T)": "On restricted Hartree–Fock orbitals, in x2c-TZVPPall, plus MP2's change on going to x2c-QZVPPall with added diffuse functions. Hf to Hg instead have cc-pwCVTZ-PP and cc-pwCVQZ-PP, with core potentials. The valence is correlated, with any shells just under it, and the rest is frozen. It isn't extrapolated to a complete basis.", "thermal_terms": "An ideal gas at 1 bar, of rigid rotors with PBE0-D3(BJ)'s unscaled harmonic vibrations. The entropy of modes under about 100 cm⁻¹ is damped by Grimme's formula. Only one conformer counts, so entropies and free energies of floppy molecules are rough. All the methods share these terms, and the spin–orbit shift.", "charges_and_bond_orders": "Intrinsic charges and spin populations come from the DFT code's own form of intrinsic atomic orbitals, and bond orders are Wiberg–Mayer indices in similar orbitals.", "spin_orbit_coupling": "Only degenerate radicals' first-order lowering is counted, from their PBE0 orbitals, or for a free atom from the DFT code's built-in PBE atom."}, "check_against_measurements": "On 36 measured main-group bond enthalpies (nearly all to H, halogens or alkyls, and none of them to Ga or In), ωB97M-V is off by a mean of 10 kJ/mol (3.1%), and passes the marks that were set beforehand. Its changes between like molecules are 18% off, and 40 of the 40 clear ones have the right sign. The other methods' mean errors are PBE0-D3(BJ) 4.7% on 39, r²SCAN-D4 5.4% on 39, ωB97M(2) 3.3%, CCSD(T) 3.3% on 38. Cases that the two ωB97M functionals were probably fitted to don't count for those.", "check_of_the_search": "Of 139 random reactions that were searched again, with 2.5 times the effort and other random starts, 0 of 263 species and 2 of 32 saddles came out over 4 kJ/mol lower. The largest fall in a barrier was 41 kJ/mol (13%). The reaction enthalpies moved by a mean of 0.1 kJ/mol (0.04%). That leaves out 1 whose repeat hadn't ended.", "products_less_reactants": {"enthalpy_at_298_K_kJ_per_mol": {"ωB97M-V": 334.0, "PBE0-D3(BJ)": 308.5, "r²SCAN-D4": 290.9, "ωB97M(2)": 337.9, "CCSD(T)": 331.5}, "agreement": "The 5 values agree on its sign. They span 47 kJ/mol, or 14% of ωB97M-V's.", "its_parts_kJ_per_mol": {"ωB97M-V electronic energy": 349.2, "spin–orbit shift": 0.0, "PBE0-D3(BJ) zero-point energy": -21.3, "heating to 298 K": 6.0}, "PBE0-D3(BJ)_entropy_at_298_K_J_per_mol_K": 189, "ωB97M-V_Gibbs_energy_at_1_bar_kJ_per_mol": {"298 K": 278, "500 K": 240, "700 K": 203}, "D3(BJ)_dispersion's_part_of_PBE0's_value_kJ_per_mol": 12.7}, "the_broken_bond_in_PBE0-D3(BJ)": {"ligand": "tBu", "distances_Å": {"Si–C": 1.891}, "bond_order": 0.88, "relaxed_force_constant_N_per_m": 261, "ligand's_intrinsic_charge_e": -0.23, "ligand's_Bader_charge_e": -0.66, "electronic_energy_to_part_the_unrelaxed_fragments_kJ_per_mol": 361, "their_relaxation_afterwards_kJ_per_mol": {"the rest": -1, "the ligand": -36}}, "ceilings_on_the_rate": {"method": "A rough ceiling, as no path was searched: the equilibrium constant, times the rate at which the two products would rejoin if every collision of hard spheres 5 Å across did so, and at most kT/h. A barrier to rejoining, a change of spin or the need to line up makes the real rate lower, perhaps by powers of ten. It's the forward rate alone, in the high-pressure limit, so a small molecule at a reactor's pressure can be far slower, and a surface far faster. The rates aren't checked against measurements, and an error of 10 kJ/mol changes one 8-fold at 300 °C. The methods share their entropies, whose error can be tenfold too, and isn't in the spread.", "200 °C": {"log10_of_the_rate_per_s": {"ωB97M-V": -17.1, "PBE0-D3(BJ)": -14.3, "r²SCAN-D4": -12.4, "ωB97M(2)": -17.6, "CCSD(T)": -16.8}, "spread_across_methods_in_powers_of_ten": 5.2, "in_ωB97M-V": {"set_by": "the products' parting", "ΔH_kJ_per_mol": 334, "log10_of_the_prefactor_of_exp(−ΔH/RT)_per_s": 19.7}}, "300 °C": {"log10_of_the_rate_per_s": {"ωB97M-V": -10.8, "PBE0-D3(BJ)": -8.4, "r²SCAN-D4": -6.8, "ωB97M(2)": -11.1, "CCSD(T)": -10.5}, "spread_across_methods_in_powers_of_ten": 4.3, "in_ωB97M-V": {"set_by": "the products' parting", "ΔH_kJ_per_mol": 333, "log10_of_the_prefactor_of_exp(−ΔH/RT)_per_s": 19.6}}, "400 °C": {"log10_of_the_rate_per_s": {"ωB97M-V": -6.3, "PBE0-D3(BJ)": -4.3, "r²SCAN-D4": -3.0, "ωB97M(2)": -6.6, "CCSD(T)": -6.1}, "spread_across_methods_in_powers_of_ten": 3.6, "in_ωB97M-V": {"set_by": "the products' parting", "ΔH_kJ_per_mol": 332, "log10_of_the_prefactor_of_exp(−ΔH/RT)_per_s": 19.4}}}, "species": [{"species": "SiH3(tBu)", "name": "(tert-butyl)silane", "formula": "C4H12Si", "spin": "singlet", "starts_relaxed": {"by the learned potential": 16, "by DFT, until clearly higher": 1}, "in_PBE0-D3(BJ)": {"bonds_to_the_centre": [{"ligand": "H", "count": 3, "distances_Å": {"Si–H": 1.489}, "bond_order": 0.96, "relaxed_force_constant_N_per_m": 278, "ligand's_intrinsic_charge_e": -0.13}, {"ligand": "tBu", "count": 1, "distances_Å": {"Si–C": 1.891}, "bond_order": 0.88, "relaxed_force_constant_N_per_m": 261, "ligand's_intrinsic_charge_e": -0.23}], "angles_degrees": {"C–Si–H": [110], "H–Si–H": [109]}, "centre's_charge_e": {"intrinsic": 0.61, "Bader": 2.69}, "dipole_moment_D": 0.83, "highest_filled_level_eV": -7.88, "orbital_gap_eV": 7.65, "zero_point_energy_kJ_per_mol": 382.7, "entropy_at_298_K_J_per_mol_K": 341, "strongest_harmonic_infrared_bands_[cm⁻¹,km/mol]": [[919, 221], [942, 85], [2204, 318], [3022, 101], [3092, 74]], "atoms_Å": "Si 0.000 0.000 0.000; H -1.371 -0.118 -0.569; H 0.115 -0.935 1.153; H 0.982 -0.410 -1.042; C 1.744 1.866 1.134; C 0.332 1.777 0.556; C -0.689 2.168 1.622; C 0.207 2.710 -0.647; H 1.869 1.212 2.000; H 2.502 1.595 0.395; H 1.953 2.890 1.461; H -0.625 1.521 2.501; H -0.510 3.196 1.955; H -1.712 2.118 1.241; H 0.397 3.745 -0.342; H 0.926 2.461 -1.431; H -0.794 2.674 -1.085"}}, {"species": "SiH3", "name": "silyl radical", "formula": "H3Si", "spin": "doublet", "⟨S²⟩_in_ωB97M-V": 0.751, "starts_relaxed": {"by the learned potential": 16, "by DFT, until clearly higher": 3}, "in_PBE0-D3(BJ)": {"bonds_to_the_centre": [{"ligand": "H", "count": 3, "distances_Å": {"Si–H": 1.485}, "bond_order": 0.98, "relaxed_force_constant_N_per_m": 282, "ligand's_intrinsic_charge_e": -0.1}], "angles_degrees": {"H–Si–H": [111]}, "centre's_charge_e": {"intrinsic": 0.3, "Bader": 2.0}, "centre's_intrinsic_spin_population": 1.01, "dipole_moment_D": 0.01, "highest_filled_level_eV": -6.4, "orbital_gap_eV": 3.84, "zero_point_energy_kJ_per_mol": 55.4, "entropy_at_298_K_J_per_mol_K": 217, "strongest_harmonic_infrared_bands_[cm⁻¹,km/mol]": [[746, 54], [925, 114], [2195, 7], [2235, 209]], "atoms_Å": "Si 0.000 0.000 0.000; H 1.078 -0.775 -0.666; H 0.330 1.447 0.047; H -0.283 -0.531 1.358"}}, {"species": "tBu", "name": "tert-butyl radical", "formula": "C4H9", "smiles": "C[C](C)C", "spin": "doublet", "⟨S²⟩_in_ωB97M-V": 0.754}], "run_times": ["search over shapes, conformers and spins, with the learned potential OrbMol-v2, 3 runs (4 to 17 atoms): 9 to 24 s each on 4 vCPUs (AMD EPYC).", "PBE0-D3(BJ) relaxations and vibrations, in the DFT code (17 atoms): 45 s on 8 vCPUs (AMD EPYC).", "single points in four functionals, with PBE0's charges and bond orders, in the DFT code (17 atoms): 44 s on 8 vCPUs (AMD EPYC).", "PBE0-D3(BJ) relaxations and vibrations, in the DFT code, 2 runs (4 to 13 atoms): 10 to 42 s each on 4 vCPUs (AMD EPYC).", "single points in four functionals, with PBE0's charges and bond orders, in the DFT code, 2 runs (4 to 13 atoms): 11 to 39 s each on 4 vCPUs (AMD EPYC).", "CCSD(T) in a triple-zeta basis, and MP2 in a quadruple-zeta one, in the DFT code (17 atoms): 55 s on 16 vCPUs (AMD EPYC).", "CCSD(T) in a triple-zeta basis, and MP2 in a quadruple-zeta one, in the DFT code (4 atoms): 4 s on 4 vCPUs (AMD EPYC).", "CCSD(T) in a triple-zeta basis, and MP2 in a quadruple-zeta one, in the DFT code (13 atoms): 83 s on 8 vCPUs (AMD EPYC).", "PBE0-D3(BJ) single points of the two unrelaxed fragments, in the DFT code (4 atoms): 6 s on 4 vCPUs (AMD EPYC)."]}